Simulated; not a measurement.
{"formula": "Sr2Cu3ZnSn4", "space_group": "P-4m2", "property": "Mössbauer parameters", "of": {"nucleus": "119Sn"}, "method": {"name": "r²SCAN", "program": "dft", "known_error": "In our tests its isomer shifts missed 27 measured ones by 0.12 mm/s on average, and its splittings were typically a quarter off, and too large for tin(II)."}, "notes": ["The parameters are for atoms at rest. Velocities are for the γ ray of 23.87 keV. The splitting has the sign of eQVzz, for the excited level's tabulated quadrupole moment Q of −132 mb (Stone, IAEA, INDC(NDS)-0833, 2021). A site's number counts its element's sites in the structure's order.", "The isomer shift is against CaSnO₃ or SnO₂, from the density at the nucleus by a straight line that is fitted to the measured shifts of 27 sites. How well it ranks similar crystals hasn't been tested.", "Spin–orbit coupling is left out, which can move the gradients at and beside Sn. In our tests it moved some heavy elements' by next to nothing, and Bi's in Bi₂Se₃ by over half."], "values": {"sites": {"Sn1": {"isomer_shift_mm_per_s": 2.04, "quadrupole_splitting_mm_per_s": 1.41, "Vzz_1e21_V_per_m2": -17.0, "asymmetry": 0, "Vzz_axis": "along c"}, "Sn2": {"isomer_shift_mm_per_s": 2.04, "quadrupole_splitting_mm_per_s": 1.32, "Vzz_1e21_V_per_m2": -15.9, "asymmetry": 0, "Vzz_axis": "along c"}, "Sn3": {"isomer_shift_mm_per_s": 1.84, "quadrupole_splitting_mm_per_s": 0.13, "Vzz_1e21_V_per_m2": -1.51, "asymmetry": 0.59, "Vzz_axis": "along c (towards a neighbouring Cu)"}}, "mean_isomer_shift_mm_per_s": 1.94}, "structure": {"cell": {"a": 4.51, "c": 11.065}, "sites": [["Sr", "2g", 0, 0.5, 0.2457], ["Cu", "1a", 0, 0, 0], ["Cu", "2g", 0, 0.5, 0.6331], ["Zn", "1b", 0.5, 0.5, 0], ["Sn", "1c", 0.5, 0.5, 0.5], ["Sn", "1d", 0, 0, 0.5], ["Sn", "2g", 0, 0.5, 0.8674]], "relaxed_in": "r²SCAN", "starting_structure": "a calculated one from the Alexandria database"}, "ground_state": {"method": "r²SCAN", "program": "dft", "energy_above_hull_meV_per_atom": 22, "magnetic_order": "none"}, "notes_on_the_results": {"notes": ["At Sn3, a coarser mesh of k-points changes the quadrupole splitting by 0.02 mm/s.", "By Löwdin's projections, Sn1's valence shell holds 1.46 s and 2.92 p electrons, of which the p orbital along the axis of Vzz holds 1.16 electrons, and the two across it 0.88 each on average; Sn2's valence shell holds 1.46 s and 2.91 p electrons, of which the p orbital along the axis of Vzz holds 1.14 electrons, and the two across it 0.89 each on average; Sn3's valence shell holds 1.46 s and 3.43 p electrons, of which the p orbital along the axis of Vzz holds 1.14 electrons, and the two across it 1.14 each on average. These counts move charge from anions to cations, so they compare only between sites with like neighbours, and to about 0.03 electron. In our tests such counts followed large changes of a gradient, but not always those of about 10%. In a few test crystals an s electron was worth about +3.6 mm/s of shift, and a p electron −0.4."]}, "run_times": {"this_property": ["r²SCAN single point with electric field gradients (10 atoms, 1,690 k-points): 29 s on 16 vCPUs (AMD EPYC).", "r²SCAN single point with electric field gradients (10 atoms, 784 k-points): 63 s on 4 vCPUs (AMD EPYC).", "r²SCAN single point (10 atoms, 384 k-points): 48 s on 4 vCPUs (AMD EPYC).", "Together these used 15 vCPU-minutes."]}}